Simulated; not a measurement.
{"formula": "Pd9Pt2Ag", "space_group": "P4/mmm", "property": "magnetic ground state among collinear orders", "method": {"name": "r²SCAN", "program": "dft", "known_error": "On metals with no moment on V to Ni or in an f shell in our tests, it told rightly whether a magnet has a net moment or is an antiferromagnet in 4 of 7, gave moments to 7 of 18 that have no magnetic order, and made weak magnets' moments several times too large. Its competing phases and elements may have used any of our builds. Put on one zero, their energies agreed within 0.13 meV per atom in nine of ten, but about one magnetic run in fifty ended in another state."}, "notes": ["The moments are spins alone, and a site's is that within a sphere whose radius is about 0.4 of its atom's shortest bond.", "A label such as Pd1 counts that element's sites, in the structure's order.", "The values with spin–orbit coupling rest on a further run, with no atom moved and the spins started along c. All the others leave it out.", "The magnetic orders were compared without spin–orbit coupling, which is strong on Pt, and can change which is lowest."], "caution": "Some of these results are doubtful; see the notes after them.", "structure": {"cell": {"a": 3.918, "c": 11.854}, "sites": [["Pd", "1a", 0, 0, 0], ["Pd", "2e", 0, 0.5, 0.5], ["Pd", "2g", 0, 0, 0.334], ["Pd", "4i", 0, 0.5, 0.1695], ["Pt", "2h", 0.5, 0.5, 0.3359], ["Ag", "1c", 0.5, 0.5, 0]], "relaxed_in": "r²SCAN", "starting_structure": "a calculated one from the Alexandria database"}, "values": {"magnetic_order": "ferromagnetic", "kind_of_order_is_decided_in_this_method": false, "net_moment_μB_per_formula_unit": 3.59, "magnetisation_T": 0.23, "site_moments_μB": {"Pd1": 0.28, "Pd2": 0.41, "Pd3": 0.31, "Pd4": 0.31, "Pt": 0.4}, "spin_polarisation_at_fermi_level_percent": -36, "with_spin_orbit": {"sizes_of_spin_moments_μB": {"Pd": 0.22, "Pt": 0.21}, "net_spin_moment_μB_per_formula_unit": 2.28}, "without_it_on_the_same_k_points": {"sizes_of_spin_moments_μB": {"Pd": {"from": 0.31, "to": 0.46}, "Pt": 0.46}, "net_spin_moment_μB_per_formula_unit": 4.11}, "list_of_orders": [{"order": "parallel spins", "energy_meV_per_magnetic_atom": 0}, {"order": "spins opposed in all of the Pd4–Pd4 pairs at 4.00 Å (0.2 μB on only 8/9 of the Pd)", "energy_meV_per_magnetic_atom": 2.9}, {"order": "no moments", "energy_meV_per_magnetic_atom": 4.0}]}, "ground_state": {"method": "r²SCAN", "program": "dft", "energy_above_hull_meV_per_atom": 15}, "notes_on_the_results": {"notes": ["By their coarse meshes of k-points, the list's energies can be several meV off.", "The polarisation is averaged over about 0.1 eV, and is negative since it favours the minority spin.", "The magnetic order is undecided, since the lowest states are too close to rank with confidence. One of them has opposed spins and no net moment, and the values are for another. DFT often gives a metal weak moments that the real one lacks, so this one's may not be real.", "This is the lowest state found from 13 collinear starts. The list's distances and energies, per Pd or Pt atom, are from rougher runs with fewer k-points, on the structure relaxed from parallel spins. With the full k-points, and relaxed only where that promised a gain, the best other state lies 2.6 meV per Pd or Pt atom higher."]}}